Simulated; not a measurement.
{"formula": "Y", "space_group": "P6_3/mmc", "property": "sound speeds, the Debye temperature, and rough estimates of the thermal conductivity", "method": {"name": "Christoffel's equation for sound, starting from the crystal as relaxed in LDA", "program": "dft", "run_in": "LDA", "by_quantity": ["Debye temperature, longitudinal speed of sound, transverse speed of sound: LDA, from the elastic constants"], "in_general": "The elastic constants, from strained cells in the ground state's own method, give the speeds and the Debye temperature. Cahill's model gives the conductivity of a glass, and Slack's formula a rough one for the crystal, with no scattering calculated and the anharmonicity guessed from Poisson's ratio. In our test on 51 measured crystals, with r²SCAN's elastic constants, Slack's was typically off by a factor of 2.6, either way. The ground state's own program gives the stresses. Our own scripts fit the elastic constants to them, and apply the published formulas."}, "structure": {"cell": {"a": 3.541, "c": 5.511}, "sites": [["Y", "2c", "1/3", "2/3", 0.25]], "relaxed_in": "LDA", "starting_structure": "a measured one from the Crystallography Open Database"}, "values": {"longitudinal_sound_speed_of_a_polycrystal_in_km/s": 3.97, "shear_sound_speed_of_a_polycrystal_in_km/s": 2.27, "Debye_mean_of_the_sound_speeds_in_km/s": 2.52, "highest_sound_speed_in_any_direction_in_km/s": 4.25, "lowest_sound_speed_in_any_direction_in_km/s": 2.25, "acoustic_impedance_of_a_polycrystal_in_MRayl": 19.6, "Debye_temperature_from_the_elastic_constants_in_K": 242, "least_lattice_thermal_conductivity_at_300_K_by_Cahill's_model_in_W/(m_K)": 0.47, "lattice_thermal_conductivity_at_300_K_by_Slack's_formula_in_W/(m_K)": null}, "notes_on_the_results": {"notes": ["Sound, from the elastic constants by the DFT code's LDA: in a polycrystal 3.97 km/s lengthwise and 2.27 in shear, from a bulk modulus of 43.9 GPa, a shear modulus of 25.4 GPa and a density of 4.93 g/cm³. Its acoustic impedance is 19.6 MRayl.", "The three waves' speeds in km/s are 3.87, 2.26 and 2.25 along a; 4.25, 2.25 and 2.25 along c. Over all directions they range from 2.25 to 4.25.", "Debye temperature: 242 K, from a mean speed of 2.52 km/s, which is over the single crystal's directions and weights the slowest waves most.", "Cahill's model gives 0.47 W/(m K) at 300 K for the conductivity that its lattice would have as a glass, which is roughly the least that it could have.", "In LDA it is a metal, whose electrons carry and scatter heat, so Slack's estimate is left out."]}, "run_times": {"this_calculation": ["LDA relaxation in a fixed cell for the elastic constants, 2 runs (2 atoms, 7,935 k-points, 1 step): 3 s each on 4 vCPUs (AMD EPYC).", "LDA relaxation in a fixed cell for the elastic constants, 2 runs (2 atoms, 7,935 k-points, 3 steps): 13 to 29 s each on 16 vCPUs.", "Together these used 12 vCPU-minutes."]}}